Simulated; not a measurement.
{"formula": "K3La(AsO4)2", "space_group": "P2_1", "property": "infrared spectrum", "method": {"name": "r²SCAN, from the harmonic vibrations at Γ and the Born charges", "program": "dft", "known_error": "In our tests of r²SCAN on 200 measured infrared and Raman lines of 41 crystals, half of the frequencies were within 1.6% and nine in ten within 7%, soft ones worst, but no intensity was compared with a measurement."}, "notes": ["By symmetry, the optical modes are 41A + 40B, seen in both Raman and infrared spectra.", "Only a few kinds of bond are examined in naming a mode's motion, so it may also stretch others.", "The lines are at their harmonic, transverse frequencies. Stability away from Γ wasn't calculated. Intensities are areas, averaged over directions and for a mole of the formula as it's written. A relative one has the largest as 100. Brackets give the direction of the field that is absorbed. Only the main shares of the kinetic energy are given.", "The remaining notes are on the crystal's structure and ground state.", "The gap in r²SCAN is typically 20 to 30% too narrow, by our tests."], "caution": "Some of these results are doubtful; see the notes after them.", "values": {"infrared_active_lines": 81, "strongest_line_cm-1": 798, "its_intensity_km_per_mol": 1193, "total_intensity_km_per_mol": 7057, "highest_polar_longitudinal_frequency_cm-1": 892, "lines": [{"frequency_cm-1": 46, "symmetry": "A (∥ b)", "relative_intensity": 0, "raman_active": true, "kinetic_energy": "O 49%, La 20%, K 19%"}, {"frequency_cm-1": 62, "symmetry": "B (⊥ b)", "relative_intensity": 0, "raman_active": true, "kinetic_energy": "O 56%, K 30%"}, {"frequency_cm-1": 65, "symmetry": "A (∥ b)", "relative_intensity": 0, "raman_active": true, "kinetic_energy": "O 51%, K 23%, As 18%"}, {"frequency_cm-1": 67, "symmetry": "A (∥ b)", "relative_intensity": 1, "raman_active": true, "kinetic_energy": "O 80%", "motion": "turns AsO₄ groups"}, {"frequency_cm-1": 71, "symmetry": "B (⊥ b)", "relative_intensity": 0, "raman_active": true, "kinetic_energy": "La 36%, O 33%, As 22%"}, {"frequency_cm-1": 79, "symmetry": "B (⊥ b)", "relative_intensity": 0, "raman_active": true, "kinetic_energy": "K 56%, O 26%"}, {"frequency_cm-1": 82, "symmetry": "B (⊥ b)", "relative_intensity": 2, "raman_active": true, "kinetic_energy": "K 64%, O 18%"}, {"frequency_cm-1": 85, "symmetry": "A (∥ b)", "relative_intensity": 6, "raman_active": true, "kinetic_energy": "K 69%, O 19%"}, {"frequency_cm-1": 86, "symmetry": "A (∥ b)", "relative_intensity": 0, "raman_active": true, "kinetic_energy": "K 82%"}, {"frequency_cm-1": 92, "symmetry": "B (⊥ b)", "relative_intensity": 0, "raman_active": true, "kinetic_energy": "K 57%, O 34%"}, {"frequency_cm-1": 99, "symmetry": "B (⊥ b)", "relative_intensity": 2, "raman_active": true, "kinetic_energy": "K 57%, O 29%"}, {"frequency_cm-1": 100, "symmetry": "A (∥ b)", "relative_intensity": 0, "raman_active": true, "kinetic_energy": "K 32%, As 29%, O 27%"}, {"frequency_cm-1": 104, "symmetry": "A (∥ b)", "relative_intensity": 2, "raman_active": true, "kinetic_energy": "K 53%, O 23%, La 18%"}, {"frequency_cm-1": 109, "symmetry": "A (∥ b)", "relative_intensity": 0, "raman_active": true, "kinetic_energy": "K 44%, O 20%, La 19%"}, {"frequency_cm-1": 112, "symmetry": "B (⊥ b)", "relative_intensity": 0, "raman_active": true, "kinetic_energy": "K 69%, O 23%"}, {"frequency_cm-1": 113, "symmetry": "A (∥ b)", "relative_intensity": 0, "raman_active": true, "kinetic_energy": "K 62%, O 22%"}, {"frequency_cm-1": 115, "symmetry": "B (⊥ b)", "relative_intensity": 3, "raman_active": true, "kinetic_energy": "K 51%, O 30%"}, {"frequency_cm-1": 117, "symmetry": "A (∥ b)", "relative_intensity": 1, "raman_active": true, "kinetic_energy": "K 46%, La 25%, O 16%"}, {"frequency_cm-1": 120, "symmetry": "A (∥ b)", "relative_intensity": 0, "raman_active": true, "kinetic_energy": "K 58%, O 27%"}, {"frequency_cm-1": 125, "symmetry": "B (⊥ b)", "relative_intensity": 6, "raman_active": true, "kinetic_energy": "K 56%, O 26%"}, {"frequency_cm-1": 129, "symmetry": "A (∥ b)", "relative_intensity": 0, "raman_active": true, "kinetic_energy": "O 40%, K 37%, La 18%"}, {"frequency_cm-1": 130, "symmetry": "B (⊥ b)", "relative_intensity": 2, "raman_active": true, "kinetic_energy": "K 49%, O 32%"}, {"frequency_cm-1": 133, "symmetry": "A (∥ b)", "relative_intensity": 0, "raman_active": true, "kinetic_energy": "O 45%, K 28%, As 19%"}, {"frequency_cm-1": 137, "symmetry": "B (⊥ b)", "relative_intensity": 2, "raman_active": true, "kinetic_energy": "O 31%, As 29%, K 28%"}, {"frequency_cm-1": 138, "symmetry": "A (∥ b)", "relative_intensity": 5, "raman_active": true, "kinetic_energy": "K 61%, O 24%"}, {"frequency_cm-1": 140, "symmetry": "B (⊥ b)", "relative_intensity": 0, "raman_active": true, "kinetic_energy": "K 45%, O 40%"}, {"frequency_cm-1": 143, "symmetry": "B (⊥ b)", "relative_intensity": 13, "raman_active": true, "kinetic_energy": "K 40%, O 39%"}, {"frequency_cm-1": 143, "symmetry": "A (∥ b)", "relative_intensity": 6, "raman_active": true, "kinetic_energy": "K 48%, O 33%, As 19%"}, {"frequency_cm-1": 146, "symmetry": "B (⊥ b)", "relative_intensity": 2, "raman_active": true, "kinetic_energy": "O 55%, K 35%"}, {"frequency_cm-1": 147, "symmetry": "A (∥ b)", "relative_intensity": 8, "raman_active": true, "kinetic_energy": "O 49%, K 35%"}, {"frequency_cm-1": 152, "symmetry": "B (⊥ b)", "relative_intensity": 14, "raman_active": true, "kinetic_energy": "O 40%, K 34%, As 17%"}, {"frequency_cm-1": 158, "symmetry": "B (⊥ b)", "relative_intensity": 9, "raman_active": true, "kinetic_energy": "K 44%, As 21%, O 20%"}, {"frequency_cm-1": 159, "symmetry": "A (∥ b)", "relative_intensity": 0, "raman_active": true, "kinetic_energy": "K 50%, As 27%, O 21%"}, {"frequency_cm-1": 163, "symmetry": "A (∥ b)", "relative_intensity": 0, "raman_active": true, "kinetic_energy": "O 55%, K 16%"}, {"frequency_cm-1": 165, "symmetry": "B (⊥ b)", "relative_intensity": 0, "raman_active": true, "kinetic_energy": "O 50%, As 19%, K 18%"}, {"frequency_cm-1": 167, "symmetry": "A (∥ b)", "relative_intensity": 7, "raman_active": true, "kinetic_energy": "O 60%, K 15%"}, {"frequency_cm-1": 167, "symmetry": "B (⊥ b)", "relative_intensity": 5, "raman_active": true, "kinetic_energy": "O 34%, As 27%, K 26%"}, {"frequency_cm-1": 177, "symmetry": "B (⊥ b)", "relative_intensity": 6, "raman_active": true, "kinetic_energy": "O 60%, K 33%"}, {"frequency_cm-1": 180, "symmetry": "A (∥ b)", "relative_intensity": 0, "raman_active": true, "kinetic_energy": "O 44%, K 37%"}, {"frequency_cm-1": 187, "symmetry": "A (∥ b)", "relative_intensity": 1, "raman_active": true, "kinetic_energy": "O 58%, K 21%"}, {"frequency_cm-1": 190, "symmetry": "B (⊥ b)", "relative_intensity": 2, "raman_active": true, "kinetic_energy": "La 36%, K 34%, O 23%"}, {"frequency_cm-1": 192, "symmetry": "A (∥ b)", "relative_intensity": 10, "raman_active": true, "kinetic_energy": "O 64%, La 20%"}, {"frequency_cm-1": 195, "symmetry": "B (⊥ b)", "relative_intensity": 17, "raman_active": true, "kinetic_energy": "O 45%, As 25%, La 16%"}, {"frequency_cm-1": 208, "symmetry": "A (∥ b)", "relative_intensity": 0, "raman_active": true, "kinetic_energy": "La 41%, O 24%, K 20%"}, {"frequency_cm-1": 209, "symmetry": "B (⊥ b)", "relative_intensity": 0, "raman_active": true, "kinetic_energy": "O 89%", "motion": "turns AsO₄ groups"}, {"frequency_cm-1": 294, "symmetry": "A (∥ b)", "relative_intensity": 1, "raman_active": true, "kinetic_energy": "O 99%", "motion": "bends AsO₄ groups"}, {"frequency_cm-1": 303, "symmetry": "A (∥ b)", "relative_intensity": 5, "raman_active": true, "kinetic_energy": "O 97%", "motion": "bends AsO₄ groups"}, {"frequency_cm-1": 311, "symmetry": "B (⊥ b)", "relative_intensity": 4, "raman_active": true, "kinetic_energy": "O 97%", "motion": "bends AsO₄ groups"}, {"frequency_cm-1": 317, "symmetry": "A (∥ b)", "relative_intensity": 1, "raman_active": true, "kinetic_energy": "O 98%", "motion": "bends AsO₄ groups"}, {"frequency_cm-1": 318, "symmetry": "B (⊥ b)", "relative_intensity": 0, "raman_active": true, "kinetic_energy": "O 99%", "motion": "bends AsO₄ groups"}, {"frequency_cm-1": 333, "symmetry": "B (⊥ b)", "relative_intensity": 0, "raman_active": true, "kinetic_energy": "O 98%", "motion": "bends AsO₄ groups"}, {"frequency_cm-1": 345, "symmetry": "A (∥ b)", "relative_intensity": 0, "raman_active": true, "kinetic_energy": "O 97%", "motion": "bends AsO₄ groups"}, {"frequency_cm-1": 354, "symmetry": "B (⊥ b)", "relative_intensity": 5, "raman_active": true, "kinetic_energy": "O 89%", "motion": "bends AsO₄ groups"}, {"frequency_cm-1": 362, "symmetry": "A (∥ b)", "relative_intensity": 13, "raman_active": true, "kinetic_energy": "O 72%, As 27%", "motion": "bends AsO₄ groups"}, {"frequency_cm-1": 370, "symmetry": "B (⊥ b)", "relative_intensity": 15, "raman_active": true, "kinetic_energy": "O 74%, As 25%", "motion": "bends AsO₄ groups"}, {"frequency_cm-1": 380, "symmetry": "B (⊥ b)", "relative_intensity": 22, "raman_active": true, "kinetic_energy": "O 68%, As 30%", "motion": "bends AsO₄ groups"}, {"frequency_cm-1": 382, "symmetry": "A (∥ b)", "relative_intensity": 8, "raman_active": true, "kinetic_energy": "O 64%, As 35%", "motion": "bends AsO₄ groups"}, {"frequency_cm-1": 392, "symmetry": "A (∥ b)", "relative_intensity": 1, "raman_active": true, "kinetic_energy": "O 71%, As 28%", "motion": "bends AsO₄ groups"}, {"frequency_cm-1": 392, "symmetry": "A (∥ b)", "relative_intensity": 3, "raman_active": true, "kinetic_energy": "O 77%, As 22%", "motion": "bends AsO₄ groups"}, {"frequency_cm-1": 394, "symmetry": "B (⊥ b)", "relative_intensity": 2, "raman_active": true, "kinetic_energy": "O 74%, As 25%", "motion": "bends AsO₄ groups"}, {"frequency_cm-1": 400, "symmetry": "B (⊥ b)", "relative_intensity": 3, "raman_active": true, "kinetic_energy": "O 70%, As 27%", "motion": "bends AsO₄ groups"}, {"frequency_cm-1": 410, "symmetry": "A (∥ b)", "relative_intensity": 0, "raman_active": true, "kinetic_energy": "O 77%, As 20%", "motion": "bends AsO₄ groups"}, {"frequency_cm-1": 423, "symmetry": "B (⊥ b)", "relative_intensity": 16, "raman_active": true, "kinetic_energy": "O 81%, As 18%", "motion": "bends AsO₄ groups"}, {"frequency_cm-1": 431, "symmetry": "B (⊥ b)", "relative_intensity": 15, "raman_active": true, "kinetic_energy": "O 85%", "motion": "bends AsO₄ groups"}, {"frequency_cm-1": 453, "symmetry": "A (∥ b)", "relative_intensity": 0, "raman_active": true, "kinetic_energy": "O 84%", "motion": "bends AsO₄ groups"}, {"frequency_cm-1": 774, "symmetry": "A (∥ b)", "relative_intensity": 84, "raman_active": true, "kinetic_energy": "O 82%, As 18%", "motion": "stretches As–O antisymmetrically"}, {"frequency_cm-1": 774, "symmetry": "B (⊥ b)", "relative_intensity": 0, "raman_active": true, "kinetic_energy": "O 82%, As 18%", "motion": "stretches As–O antisymmetrically"}, {"frequency_cm-1": 777, "symmetry": "A (∥ b)", "relative_intensity": 4, "raman_active": true, "kinetic_energy": "O 81%, As 19%", "motion": "stretches As–O antisymmetrically"}, {"frequency_cm-1": 793, "symmetry": "B (⊥ b)", "relative_intensity": 16, "raman_active": true, "kinetic_energy": "O 80%, As 20%", "motion": "stretches As–O antisymmetrically"}, {"frequency_cm-1": 796, "symmetry": "A (∥ b)", "relative_intensity": 27, "raman_active": true, "kinetic_energy": "O 81%, As 19%", "motion": "stretches As–O antisymmetrically"}, {"frequency_cm-1": 798, "symmetry": "B (⊥ b)", "relative_intensity": 100, "raman_active": true, "kinetic_energy": "O 83%, As 17%", "motion": "stretches As–O antisymmetrically"}, {"frequency_cm-1": 807, "symmetry": "A (∥ b)", "relative_intensity": 18, "raman_active": true, "kinetic_energy": "O 84%, As 16%", "motion": "stretches As–O"}, {"frequency_cm-1": 811, "symmetry": "B (⊥ b)", "relative_intensity": 16, "raman_active": true, "kinetic_energy": "O 87%", "motion": "stretches As–O"}, {"frequency_cm-1": 817, "symmetry": "A (∥ b)", "relative_intensity": 0, "raman_active": true, "kinetic_energy": "O 94%", "motion": "stretches As–O"}, {"frequency_cm-1": 819, "symmetry": "B (⊥ b)", "relative_intensity": 12, "raman_active": true, "kinetic_energy": "O 91%", "motion": "stretches As–O"}, {"frequency_cm-1": 822, "symmetry": "A (∥ b)", "relative_intensity": 2, "raman_active": true, "kinetic_energy": "O 79%, As 21%", "motion": "stretches As–O antisymmetrically"}, {"frequency_cm-1": 832, "symmetry": "B (⊥ b)", "relative_intensity": 34, "raman_active": true, "kinetic_energy": "O 91%", "motion": "stretches As–O"}, {"frequency_cm-1": 854, "symmetry": "A (∥ b)", "relative_intensity": 0, "raman_active": true, "kinetic_energy": "O 99%", "motion": "stretches As–O symmetrically"}, {"frequency_cm-1": 862, "symmetry": "B (⊥ b)", "relative_intensity": 22, "raman_active": true, "kinetic_energy": "O 85%, As 15%", "motion": "stretches As–O"}, {"frequency_cm-1": 871, "symmetry": "A (∥ b)", "relative_intensity": 0, "raman_active": true, "kinetic_energy": "O 79%, As 21%", "motion": "stretches As–O antisymmetrically"}, {"frequency_cm-1": 878, "symmetry": "B (⊥ b)", "relative_intensity": 2, "raman_active": true, "kinetic_energy": "O 83%, As 17%", "motion": "stretches As–O antisymmetrically"}]}, "structure": {"cell": {"a": 7.618, "b": 5.882, "c": 9.946, "beta": 91.35}, "sites": [["K", "2a", 0.0088, 0, 0.1928], ["K", "2a", 0.1408, 0.5113, 0.407], ["K", "2a", 0.3062, 0.9878, 0.9171], ["La", "2a", 0.4908, 0.484, 0.7089], ["As", "2a", 0.2557, 0.4871, 0.0841], ["As", "2a", 0.301, 0.0143, 0.574], ["O", "2a", 0.0382, 0.4733, 0.0994], ["O", "2a", 0.2095, 0.9923, 0.4178], ["O", "2a", 0.2216, 0.2439, 0.6557], ["O", "2a", 0.2618, 0.7775, 0.6645], ["O", "2a", 0.318, 0.4828, 0.9217], ["O", "2a", 0.3335, 0.7299, 0.1562], ["O", "2a", 0.3504, 0.2623, 0.1649], ["O", "2a", 0.4831, 0.5706, 0.4489]], "relaxed_in": "r²SCAN", "starting_structure": "a calculated one from the Materials Project"}, "ground_state": {"method": "r²SCAN", "program": "dft", "energy_above_hull_meV_per_atom": 0, "magnetic_order": "none"}, "notes_on_the_results": {"notes": ["The second strongest line, at 774 cm⁻¹, is 84% as strong as the strongest, so a small error could make them change places.", "The Born charges, as means over directions and each element's atoms, are 1.21 for K, 4.19 for La, 3.28 for As and −1.80 for O. A line's dipole needn't follow from the mean Born charges, since their principal values run from 2.47 to 3.63 for As and from −3.45 to −1.20 for O."]}, "run_times": {"this_property": ["r²SCAN DFPT Γ-point phonons, permittivity and Born charges with their ground state (28 atoms, 24 k-points, further k-points of its own for the field's response): 89 s on 16 vCPUs (AMD EPYC)."]}}